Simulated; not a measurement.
{"formula": "LuPO4", "space_group": "I4_1/amd", "property": "relaxed structure and ground state", "method": {"name": "PBEsol", "program": "dft", "in_general": "The crystal is relaxed with density functional theory in a plane-wave PAW code, using PBEsol, a GGA functional, with spin. DFT starts from a learned potential's guess (PET-MAD or PET-OMat) where that lies near the starting structure, and from the starting structure too where the guess goes far. A few collinear magnetic orders are tried wherever a moment survives, and the relaxation keeps the starting symmetry unless such an order lowers it. All this is at 0 K, for perfectly ordered crystals, without zero-point energy, spin–orbit coupling, a Hubbard U or long-range dispersion forces."}, "structure": {"origin_choice": 2, "cell": {"a": 6.793, "c": 5.939}, "sites": [["Lu", "4a", 0, 0.75, 0.125], ["P", "4b", 0, 0.25, 0.375], ["O", "16h", 0, 0.0727, 0.2113]], "relaxed_in": "PBEsol", "starting_structure": "a measured one from the Crystallography Open Database", "before_relaxation": {"space_group": "I4_1/amd", "origin_choice": 2, "cell": {"a": 6.79, "c": 5.956}, "sites": [["Lu", "4a", 0, 0.75, 0.125], ["P", "4b", 0, 0.25, 0.375], ["O", "16h", 0, 0.0723, 0.2163]]}}, "values": {"volume_Å3_per_atom": 11.42, "density_g_per_cm3": 6.54, "formation_energy_eV_per_atom": -3.073, "band_gap_eV": 5.98, "least_direct_gap_eV": 5.98, "magnetic_order": "none"}, "measured": ["Measured at 298 K: a = 6.790 Å and c = 5.956 Å (Patwe et al., American Mineralogist, 2009; COD 9013507). The relaxed volume is 0.2% smaller. In the measured cell, the relaxed fractional coordinates put every atom within 0.03 Å of its measured place."], "notes_on_the_results": {"notes": ["Relaxed LuPO₄: space group I4_1/amd, 12 atoms in the primitive cell, 11.42 Å³ per atom, 6.54 g/cm³", "Neighbours: Lu has 8 O (4 at 2.25 and 4 at 2.33 Å) [distorted LuO₈ triangular dodecahedron]. P has 4 O at 1.55 Å. O has 1 P at 1.55 Å and 2 Lu at 2.25 and 2.33 Å. The shortest Lu–Lu distance is 3.71 Å.", "Formation energy: −3.073 eV per atom, from hcp Lu (space group P6_3/mmc), black P (space group Cmce; measured enthalpies usually start from red P or else from white P, which lies higher) and O₂ molecules.", "Magnetism: no moments survive from a start with parallel spins.", "Band gap (PBEsol): 5.98 eV, direct, at Γ."]}, "run_times": {"this_calculation": ["PBEsol single point, 2 runs (12 atoms): 5 s (4×4×4 k-mesh, spin-polarised) and 6 s (256 k-points) on 4 vCPUs (AMD EPYC).", "PBEsol relaxation (12 atoms, 4×4×4 k-mesh, 6 steps): 7 s on 4 vCPUs (AMD EPYC).", "PBEsol single point with band energies, 2 runs (12 atoms, 4×4×4 k-mesh): 3 s (bands at 3 k-points) and 8 s (bands at 50 k-points) on 4 vCPUs.", "Together these used 1.9 vCPU-minutes."]}}